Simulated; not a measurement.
{"formula": "Ba2Cu2CmNbO8", "space_group": "P4/mmm", "property": "orbital make-up of the electronic states", "method": {"name": "r²SCAN+U (U = 3 eV on Cu), with Löwdin's projections of the states", "program": "our DFT code", "known_error": "In our tests on eleven compounds of Cr to Ni, VASP's U, which acts on other orbitals than our DFT code's, gave the d states 1 to 9 points more of the valence edge, in one made the lowest empty state another band's, and moved the d states' centre up by up to 0.4 eV and the anion's p down by up to 0.6 in the five where those were compared, while another choice of orbitals often changes a share by 10 to 60% of itself."}, "notes": ["Our DFT code projects the states on free atoms' orbitals, made orthogonal by Löwdin's method, and our own script averages over energy, so counts and shares are approximate.", "A shell's centre is the mean energy of the middle 80% of its filled states, over all its element's atoms, and its marks are the means around their 10% and 90% points. Its count includes its share of the bonds, so a formally empty shell has one too.", "What a shell has below the lowest energy that is counted, as in the 2s bands of N, O and F, is left out, so its count can be short.", "Energies are from the valence-band top, and states are counted down to −12 eV, or −17 for Ba 5p. A shell may have gaps between its marks, so its centre is a mean and needn't be a level. Weight in a distant band can pull a mark far out, and the centre too.", "The U lowers the filled states of the shell that it acts on and raises the empty ones, so these figures depend on its size.", "In reality the 5f states of Cm are much changed by spin–orbit coupling and by correlation, which are left out, so their figures are only a rough guide.", "The shares of the highest filled and the lowest empty state are means over any states that are degenerate with them. Those within 0.3 eV can differ, since a flatter band nearby can outweigh that state.", "The rest of the states lies in shells that aren't named, such as most elements' outer s, or in no orbital, as between the atoms. Most metals' empty p shells aren't projected on, so their neighbours' counts and shares take in part of that weight.", "The empty d shell of Ba is projected on for the shares, and not for the counts.", "The d shells of Ba and Cm are wide enough to take in part of the neighbours' states, so their weight in the filled states can be too high.", "These states are calculated without spin–orbit coupling, which would split Ba 5p.", "The remaining notes are on the crystal's structure and ground state.", "Nearly all the compounds of Cm from which the hull is built are copies of like elements' compounds, so a missing competing phase is likelier than usual.", "The ground state's band edges weren't searched for again with spin–orbit coupling, so its gap with that may be too wide. The ground state's two gaps alone don't show whether spin–orbit coupling has inverted the bands.", "In our tests on ten oxides and oxychlorides of divalent Cu, the gap in r²SCAN with a U missed measured ones by 0.4 eV on average, and was from 1.0 too narrow to 0.4 too wide.", "With spin–orbit coupling a gap in r²SCAN+U is usually too narrow, unless the bands are inverted, so it needn't be nearer the real one than the gap without.", "r²SCAN+U can choose the wrong magnetic order, or give one to a crystal that really has none."], "caution": "The crystal's structure or ground state is in some doubt; see the notes after the results.", "values": {"filled_shells": {"Ba 5p": {"electrons_per_atom": 5.9, "centre_eV": -11.74, "lower_mark_eV": -12.0, "upper_mark_eV": -10.6}, "Cu 3d": {"electrons_per_atom": 9.2, "centre_eV": -4.19, "lower_mark_eV": -5.8, "upper_mark_eV": -2.0}, "Cm 6d": {"electrons_per_atom": 1.2, "centre_eV": -3.67, "lower_mark_eV": -6.0, "upper_mark_eV": -1.9}, "Cm 5f": {"electrons_per_atom": 7.1, "centre_eV": -1.27, "lower_mark_eV": -2.5, "upper_mark_eV": -0.5}, "Nb 4d": {"electrons_per_atom": 2.6, "centre_eV": -4.93, "lower_mark_eV": -6.5, "upper_mark_eV": -3.2}, "O 2p": {"electrons_per_atom": 5.1, "centre_eV": -3.16, "lower_mark_eV": -5.6, "upper_mark_eV": -1.4}}, "shares_within_0.3_eV_of_the_valence_band_top_percent": {"Cm 5f": 55, "O 2p": 38, "Cu 3d": 2, "Ba 5d": 2, "the rest": 2}, "shares_within_0.3_eV_of_the_conduction_band_bottom_percent": {"Cu 3d": 64, "O 2p": 19, "Nb 4d": 3, "Cm 5f": 2, "Cm 6d": 1, "the rest": 12}, "shares_of_the_highest_filled_state_percent": {"Cm 5f": 51, "O 2p": 47, "Ba 5d": 1, "the rest": 1}, "shares_of_the_lowest_empty_state_percent": {"Cu 3d": 69, "O 2p": 14, "Cm 5f": 2, "Cm 6d": 1, "the rest": 15}}, "structure": {"cell": {"a": 3.963, "c": 11.954}, "sites": [["Ba", "2g", 0, 0, 0.3042], ["Cu", "2h", 0.5, 0.5, 0.141], ["Cm", "1a", 0, 0, 0], ["Nb", "1d", 0.5, 0.5, 0.5], ["O", "2e", 0, 0.5, 0.5], ["O", "2h", 0.5, 0.5, 0.3359], ["O", "4i", 0, 0.5, 0.1253]], "relaxed_in": "r²SCAN+U (U = 3 eV on Cu)", "starting_structure": "a guess, made by putting other elements into another crystal's structure, with its cell estimated from like compounds, by learned potentials and a fit to DFT's volumes"}, "ground_state": {"method": "r²SCAN+U", "program": "our DFT code", "energy_above_hull_meV_per_atom": 0, "magnetic_order": "antiferromagnetic"}, "notes_on_the_results": {"notes": ["The highest energy at which Ba 5p holds most of the states is −11.41 eV, and the next band begins 4.35 eV above that.", "The remaining notes are on the crystal's structure and ground state.", "The electrons with a U may settle in several states, and this is the lowest that a search found in this cell."]}, "run_times": {"this_property": ["Our DFT code, r²SCAN+U single point with density of states, 2 runs (28 atoms, 75 k-points, 500-point k-mesh for the density of states, spin-polarised): 3.9 to 4.4 min each on 16 vCPUs (Intel Xeon).", "Of these, the runs added for the analysis of the shells (methods run: r²SCAN+U) used 71 vCPU-minutes.", "Of these, the runs added for the analysis of the band edges (methods run: r²SCAN+U) used 62 vCPU-minutes.", "A calculation may also rest on runs that weren't added for it."]}}